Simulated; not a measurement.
{"series": "Crystals of Ho with 3 ligands bound by 5 C", "what_changes": "the ligands, or the crystal's form", "about": "These values are gathered from the members' own records, and the series may have further members that aren't given here. A pair of members is compared in the methods that have both. The methods disagree on it if two put it in opposite orders, each by more than any stated margin, and it's otherwise too close to tell if one is within that margin. Signs are counted likewise. A percentage is null where the mean size is within the margin. Agreement between methods doesn't show that they're right.", "quantities": [{"quantity": "the static energy of sublimation, in kJ/mol", "methods_and_checks": ["Plane-wave PAW DFT in VASP 6.6.1, at 520 eV, without spin–orbit coupling. rev-vdW-DF2 relaxed the crystal, with its cell and in its starting symmetry unless a mode at Γ proved clearly unstable, and the free molecule. r²SCAN-D4, r²SCAN+rVV10 and, in all but the dearest crystals, PBE0-D4 are single points on those structures. The compound is taken to stay this crystal and to evaporate whole: melting, other crystal forms, the loss of a ligand and decomposition weren't calculated, so a value doesn't show that it can be sublimed. In a check against measurements, rev-vdW-DF2 met our marks for enthalpies and temperatures, but missed our mark for changes between like compounds. They're mostly halides, carbonyls, cyclopentadienyls and β-diketonates, with no amide or alkoxide. Some vibrations, single points and gases' shapes were redone after its first scores. On 69 measured crystals the enthalpy's mean error was 13% in rev-vdW-DF2, 13% in r²SCAN-D4, 19% in r²SCAN+rVV10 and 11% in PBE0-D4, with biases of +8%, +3%, +17% and +3%. Part of that is the measurements', as two of one compound differ by 13% on average, in the 39 that have several. In rev-vdW-DF2 the change between 92 like pairs was off by 14 kJ/mol (81% of its mean size), with the right sign in 40 of the 53 changes of 10 kJ/mol or more. On 29, the kelvins at which a measured pressure is reached were off by 8%, 12%, 8% and 12%, in that order of methods, and the pressures by a mean 1.0, 1.6, 1.0 and 1.7 powers of ten. For the 16 metal-organics, hypothetical packings included, log10 of the calculated pressure over the measured one averaged +1.2, +1.9, +0.1 and +2.4, and 9 M(acac)3's entropies of sublimation were 12 to 20% too high, which r²SCAN+rVV10's high enthalpies offset. Hypothetical packings were off by 24% in 25 enthalpies and 15% in 6 temperatures, in rev-vdW-DF2. The worst temperature, ZrBr4's, was off by -44%."], "members": [{"member": "Ho(C5H5)3 (C5H5 is c1cc[cH-]c1) in P2_1/c, COD 4075336", "rev-vdW-DF2": 132.9, "r²SCAN-D4": 115.7, "r²SCAN+rVV10": 137.5, "PBE0-D4": 110.1}, {"member": "Ho(C5H4SiMe3)3 (C5H4SiMe3 is C[Si](C)(C)c1cc[cH-]c1) in Pbca, COD 4117969", "rev-vdW-DF2": 156.7, "r²SCAN-D4": 132.5, "r²SCAN+rVV10": 154.9, "PBE0-D4": 132.9}], "agreement": {"margin": 2.0, "all methods": {"on_each_member's_sign": {"agree": 2, "disagree": 0}, "on_each_pair's_order": {"agree": 1, "disagree": 0}}, "r²SCAN-D4 against rev-vdW-DF2": {"on_each_member's_sign": {"agree": 2, "disagree": 0}, "on_each_pair's_order": {"agree": 1, "disagree": 0}, "mean_difference": -20.7, "mean_absolute_difference_as_percent_of_the_mean_size": 14.3, "mean_absolute_difference_in_changes_between_members_as_percent_of_their_mean_size": 29.4}, "r²SCAN+rVV10 against rev-vdW-DF2": {"on_each_member's_sign": {"agree": 2, "disagree": 0}, "on_each_pair's_order": {"agree": 1, "disagree": 0}, "mean_difference": 1.4, "mean_absolute_difference_as_percent_of_the_mean_size": 2.2, "mean_absolute_difference_in_changes_between_members_as_percent_of_their_mean_size": 26.9}, "PBE0-D4 against rev-vdW-DF2": {"on_each_member's_sign": {"agree": 2, "disagree": 0}, "on_each_pair's_order": {"agree": 1, "disagree": 0}, "mean_difference": -23.3, "mean_absolute_difference_as_percent_of_the_mean_size": 16.1, "mean_absolute_difference_in_changes_between_members_as_percent_of_their_mean_size": 4.2}}}]}